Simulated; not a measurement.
{"formula": "Fe2VS4", "space_group": "Cm", "property": "altermagnetism and spin splitting", "method": {"name": "r²SCAN", "program": "dft", "known_error": "Its classing of a given order agreed with a second analysis for all 137 antiferromagnets in our tests, so it is as sure as the calculated order and structure."}, "notes": ["These values belong to the calculated collinear order, which may well not be the real one, and another order would have others.", "The remaining notes are on the crystal's structure and ground state.", "r²SCAN's large moments can open a gap in a chalcogenide or pnictide of Fe, Co or Ni that is really a metal, as FeSe is, though a real gap may also be over twice as wide.", "r²SCAN can choose the wrong magnetic order, or give one to a crystal that really has none."], "caution": "The crystal's structure or ground state is in some doubt; see the notes after the results.", "values": {"is_altermagnet": false, "largest_spin_moment_within_a_sphere_μB": 3.51}, "structure": {"cell": {"a": 12.536, "b": 3.454, "c": 5.974, "beta": 116.49}, "sites": [["Fe", "2a", 0, 0, 0], ["Fe", "2a", 0.2631, 0, 0.3152], ["V", "2a", 0.5137, 0, 0.5993], ["S", "2a", 0.1422, 0, 0.8535], ["S", "2a", 0.3743, 0, 0.7607], ["S", "2a", 0.6235, 0, 0.3295], ["S", "2a", 0.8946, 0, 0.2851]], "relaxed_in": "r²SCAN", "starting_structure": "a calculated one from the Alexandria database"}, "ground_state": {"method": "r²SCAN", "program": "dft", "energy_above_hull_meV_per_atom": 47, "magnetic_order": "antiferromagnetic"}, "notes_on_the_results": {"notes": ["In the calculated order, spins are opposed in all of the Fe2–V pairs at 2.83 Å and in all of the Fe1–Fe2 pairs at 2.98 Å. An element's sites are numbered as they come in the structure. The real crystal's pattern can be another.", "It isn't an altermagnet, since a translation takes one spin's atoms to the other's, which makes the two spins' bands the same at every k-point. None of the orders that were searched is one.", "The remaining notes are on the crystal's structure and ground state.", "Against the structure on which the magnetic orders were first compared, the lowest one's relaxation strains the crystal by up to 1.9% and shifts atoms by up to 0.10 Å."]}}